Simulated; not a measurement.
{"formula": "La8Ge3PTe4", "space_group": "R-3m", "property": "Bader charges", "method": {"name": "r²SCAN+rVV10, with Bader's analysis of the density", "program": "our DFT code", "known_error": "In our tests on over 100 crystals, our DFT code's and VASP's mean charges of an element differed by 0.01 e in the median, and by about 0.3 e at most, in perchlorates, where our DFT code's match a calculation with all the electrons."}, "notes": ["A Bader charge is not an oxidation state: in a salt it's usually smaller, and in an alloy it also counts how the atoms share the space.", "Our own script averages the atoms' charges, and gives any maximum of the density on a bond between two like atoms of a non-metal or metalloid to those atoms.", "Electrons between the atoms, as in an electride, count as an atom's unless the density has a maximum there.", "The values leave out spin–orbit coupling."], "values": {"mean_charges_e": {"La": 1.59, "Ge": -1.88, "P": -1.81, "Te": -1.31}, "mean_basin_volumes_Å3": {"La": 24.1, "Ge": 37.4, "P": 34.9, "Te": 43.1}}, "structure": {"cell": {"a": 8.91, "c": 22.354}, "sites": [["La", "6c", 0, 0, 0.2419], ["La", "18h", 0.1662, 0.8338, 0.5741], ["Ge", "9d", 0.5, 0, 0.5], ["P", "3b", 0, 0, 0.5], ["Te", "3a", 0, 0, 0], ["Te", "9e", 0.5, 0, 0]], "relaxed_in": "r²SCAN+rVV10", "starting_structure": "a calculated one from the Alexandria database"}, "ground_state": {"method": "r²SCAN+rVV10", "program": "our DFT code", "energy_above_hull_meV_per_atom": 0, "magnetic_order": "none"}, "run_times": {"this_property": ["Our DFT code, r²SCAN+rVV10 single point with Bader charges (16 atoms, 432 k-points): 30 s on 16 vCPUs (AMD EPYC)."]}}